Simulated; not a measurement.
{"film": "amorphous In–Ga–Zn oxide (In:Ga:Zn = 5:1:3)", "defect": "one added H", "method": "Plane-wave PAW DFT in VASP 6.6.1, with the potentials In_d, Ga_d_GW, Zn, O and H, at 450 eV, in a periodic amorphous cell of about 72 metal atoms, made self-consistent at the one k-point (¼, ¼, ¼). Each run begins with a rough one in PBEsol, which in a charged cell gives a BRMIX warning, as it starts from neutral atoms. Every run is a single point at a structure that r²SCAN relaxed in our DFT code, in a cell that a learned potential had quenched. A defect's structure is a minimum from a search about one site. It needn't be the lowest there, nor its charge the stable one. The cell has one defect for about 100 O, and a uniform background cancels any charge. Its O are matched to the perfect film's by the least movement, which also names any vacant site, and a distance from the defect is from the nearest of that site and its H. The O K edge is the absorption of X-rays by one O's 1s electron, in the dipole approximation, as the mean of three polarisations. The cell is made self-consistent, without spin, with a whole 1s electron or half of one taken from that O and from the cell, in the meta-GGA r²SCAN or LAK. With that density held, the empty levels are found at four special k-points. A line's energy is its level, plus the cost in total energy of the whole hole in the same functional, plus one constant for each method, which puts crystalline ZnO's highest peak at 537.6 eV, the median of seven published spectra, which span 1.1 eV. Lines are Gaussians, 1 eV wide at half height, and there are no vibrations or excitations of a second electron. Everything is for 528 to 548 eV. The edge is where the cross-section first reaches 0.25 Mb, the mean energy is weighted by it, and a peak is a maximum that stands out by 3% of the highest. An initial-state shift is the depth of r²SCAN's 1s level with no hole, less the mean in the perfect cell. For that, the levels of the half of the atoms that lie furthest from the defect are aligned with the perfect cell's. The O is the hydroxyl's, or at a vacancy the one within 4 Å whose level the vacancy changes most, up or down. It's compared with the O at the same site of the perfect film. A film's spectrum would be the mean over all its O. The initial-state shifts aren't corrected for the charged defect's periodic images or background. In, Ga and Zn count as bonded to O within 2.65, 2.35 and 2.5 Å, and to H within 2.45, 2.2 and 2.25, and H to O within 1.3.", "film's_making": "The film is modelled by 6 cubic, periodic and stoichiometric cells of 168 atoms, with no surface and no hydrogen of their own. A learned potential cooled each from a melt, at 10 K/ps from 1,900 to 700 K, at no pressure. 2 more of this film's cells were dropped for beginning to crystallise. r²SCAN relaxed the cells to zero pressure, though a cube keeps a shear stress of about 1 GPa, and aged them: it put a vacancy (neutral, and +2) or a proton at each O, or a hydride beside each metal atom, relaxed, undid that and relaxed again, and kept any form that was over 0.04 eV lower with no O–O or metal–metal bond. A wider search can still find lower ones. A sputtered or ALD film isn't made so, and its structure may differ.", "known_errors": "At three sites in r²SCAN with a whole hole, a 3×3×3 mesh in place of the four k-points changed the cross-section by 1% on average, and moved the edge and peaks by at most 0.1 eV, though a faint peak can come or go. No larger cell was tried, and no second code has repeated a spectrum.", "lab_check": "Six measured peaks of crystalline β-Ga₂O₃, In₂O₃ and Mg(OH)₂ were compared with our nearest ones. On the scale that we had fixed beforehand, from the highest peaks of ZnO and MgO, r²SCAN's with a whole hole were 1.0 eV off on average, or 30% of the peaks' spacing, which misses our bar of 15%. That matched different peaks of MgO, so after seeing the spectra we set the scale here on ZnO alone. On it the miss is 0.5 eV (15%) with a whole hole in either functional, which is no fresh test. Half a hole does as well on the oxides, but gives no separate first peak in the hydroxide. The heights weren't checked, and we found no measured spectrum of a film like these or of a defect.", "series": "O K edges: added H atoms in amorphous In–Ga–Zn oxide (In:Ga:Zn = 5:1:3)", "cell": {"name": "cell 5, site 82", "atoms_with_no_defect": "In40 Ga8 Zn24 O96", "side_Å": 12.97, "film's_density_g/cm³": 6.31}, "charge": "+1", "hydrogen_is": "a hydroxyl", "atoms_within_4_Å_of_the_defect_or_described_below,_by_their_numbers_in_this_cell,_xyz_in_Å": "H 168: 0.00 0.00 0.00; O 119: -0.31 0.84 -0.43; O 166: 0.05 -1.74 0.40; Ga 46: 1.61 -1.83 -0.53; O 156: 1.03 -0.98 -2.10; In 4: -1.61 1.72 1.14; In 24: -0.96 -0.25 -2.42; In 33: 1.01 2.65 -0.39; O 118: -2.82 -0.06 0.69; In 32: -2.16 -2.24 0.41; O 84: 0.31 2.76 1.58; O 108: 3.04 -1.02 0.35; O 82: -2.37 -1.57 -1.64; O 165: 2.57 1.70 -1.36; Zn 52: 0.11 -2.67 2.11; O 75: -2.30 2.81 -0.47; O 107: -0.30 1.56 -3.34; O 128: -1.53 0.88 3.27; In 1: 2.23 0.40 -3.03; O 94: -1.87 -2.20 2.46; Zn 49: 3.77 0.61 -0.32; O 79: 1.68 0.41 3.61", "O": "atom 119", "is": "a hydroxyl's O", "neighbours_(and_how_many_O_each_metal_has)": "In at 2.21 Å (6 O), In at 2.24 Å (5 O), In at 2.37 Å (6 O); H at 0.992 Å", "from_the_defect_Å": 0.99, "in_the_perfect_film": "In at 2.10 Å (5 O), In at 2.13 Å (6 O), In at 2.17 Å (6 O), In at 2.55 Å (6 O)", "moved_from_there_Å": 0.48, "initial-state_shift_in_r²SCAN_eV": 0.87, "of_which_the_change_from_the_perfect_film_eV": 1.35, "absorption_in_the_perfect_film": {"cross-section_in_Mb_at_every_0.5_eV_from_528_eV": {"r²SCAN, whole hole": "0.00 0.00 0.00 0.00 0.02 0.07 0.19 0.35 0.55 0.81 1.03 0.95 0.69 0.54 0.48 0.47 0.50 0.59 0.65 0.67 0.73 0.81 0.88 0.81 0.70 0.60 0.49 0.37 0.34 0.35 0.36 0.37 0.39 0.36 0.31 0.28 0.28 0.28 0.28 0.29 0.29", "r²SCAN, half a hole": "0.00 0.00 0.00 0.02 0.06 0.13 0.23 0.36 0.54 0.84 1.09 1.02 0.80 0.65 0.57 0.54 0.63 0.69 0.69 0.76 0.83 0.94 0.99 0.97 0.92 0.84 0.63 0.49 0.46 0.45 0.45 0.48 0.48 0.41 0.35 0.33 0.33 0.33 0.32 0.31 0.33", "LAK, whole hole": "0.00 0.00 0.00 0.01 0.03 0.08 0.20 0.36 0.55 0.79 0.98 0.91 0.70 0.55 0.46 0.44 0.49 0.59 0.63 0.64 0.69 0.76 0.83 0.76 0.68 0.59 0.50 0.39 0.35 0.36 0.36 0.37 0.37 0.34 0.29 0.27 0.26 0.26 0.27 0.28 0.29"}, "peaks_in_eV_(and_Mb)": {"r²SCAN, whole hole": "533.1 (1.04), 539.0 (0.88), 544.0 (0.39)", "r²SCAN, half a hole": "533.1 (1.11), 539.0 (0.99), 543.7 (0.49)", "LAK, whole hole": "533.1 (0.99), 539.0 (0.83)"}, "edge_eV": {"r²SCAN, whole hole": 531.2, "r²SCAN, half a hole": 531.08, "LAK, whole hole": 531.16}, "mean_energy_eV": {"r²SCAN, whole hole": 538.2, "r²SCAN, half a hole": 538.34, "LAK, whole hole": 538.17}}, "absorption_with_the_defect": {"cross-section_in_Mb_at_every_0.5_eV_from_528_eV": {"r²SCAN, whole hole": "0.00 0.00 0.00 0.00 0.00 0.00 0.00 0.00 0.02 0.09 0.23 0.42 0.60 0.82 0.94 0.85 0.78 0.79 0.79 0.75 0.84 1.02 1.07 1.00 0.91 0.93 0.91 0.75 0.58 0.48 0.40 0.32 0.28 0.29 0.32 0.34 0.37 0.41 0.40 0.36 0.36", "r²SCAN, half a hole": "0.00 0.00 0.00 0.00 0.00 0.00 0.00 0.02 0.06 0.14 0.26 0.39 0.57 0.83 0.93 0.74 0.59 0.58 0.60 0.61 0.72 0.85 0.97 1.04 1.11 1.27 1.31 1.18 1.01 0.83 0.60 0.44 0.39 0.39 0.40 0.44 0.48 0.48 0.44 0.43 0.44", "LAK, whole hole": "0.00 0.00 0.00 0.00 0.00 0.00 0.00 0.00 0.02 0.08 0.20 0.39 0.58 0.80 0.99 0.96 0.83 0.76 0.71 0.70 0.80 0.98 1.04 0.97 0.88 0.87 0.87 0.74 0.58 0.49 0.42 0.35 0.29 0.29 0.31 0.33 0.36 0.40 0.40 0.36 0.34"}, "peaks_in_eV_(and_Mb)": {"r²SCAN, whole hole": "535.0 (0.94), 538.9 (1.08), 540.7 (0.94), 546.6 (0.41)", "r²SCAN, half a hole": "534.9 (0.94), 540.8 (1.32), 546.2 (0.49)", "LAK, whole hole": "535.1 (1.00), 538.9 (1.05), 546.7 (0.41)"}, "edge_eV": {"r²SCAN, whole hole": 533.06, "r²SCAN, half a hole": 532.97, "LAK, whole hole": 533.13}, "mean_energy_eV": {"r²SCAN, whole hole": 539.39, "r²SCAN, half a hole": 539.96, "LAK, whole hole": 539.4}}, "change_from_the_perfect_film_eV": {"edge": {"r²SCAN, whole hole": 1.86, "r²SCAN, half a hole": 1.88, "LAK, whole hole": 1.97}, "mean energy": {"r²SCAN, whole hole": 1.19, "r²SCAN, half a hole": 1.61, "LAK, whole hole": 1.23}}, "run_times": ["r²SCAN ground state, with core levels and field gradients, in VASP, 2 runs (168 to 169 atoms): 577 to 848 s each on 16 vCPUs (Intel Xeon).", "r²SCAN single point with a core hole, and its absorption at that density, in VASP, 2 runs (168 to 169 atoms): 2,297 to 2,542 s each on 16 vCPUs (AMD EPYC, Intel Xeon).", "r²SCAN single point with half a core hole, and its absorption at that density, in VASP, 2 runs (168 to 169 atoms): 1,669 to 2,233 s each on 16 vCPUs (AMD EPYC).", "LAK single point with a core hole, and its absorption at that density, in VASP, 2 runs (168 to 169 atoms): 1,950 to 1,973 s each on 16 vCPUs (Intel Xeon).", "LAK ground state, with core levels and field gradients, in VASP, 2 runs (168 to 169 atoms): 653 to 760 s each on 16 vCPUs (AMD EPYC, Intel Xeon)."]}